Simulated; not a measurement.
{"formula": "CaCo2GeN", "space_group": "Cmcm", "property": "orbital make-up of the electronic states", "method": {"name": "r²SCAN, with Löwdin's projections of the states", "program": "our DFT code", "known_error": "In our tests on 61 crystals, our DFT code and VASP agreed within 0.05 eV on a centre and 1 point on a share nine times in ten, but another choice of orbitals often changes a share by 10 to 60% of itself, and typically moves a centre by 0.1 eV, or by 0.3 for an early metal's d and 0.7 for a metal's p."}, "notes": ["Our DFT code projects the states on free atoms' orbitals, made orthogonal by Löwdin's method, and our own script averages over energy, so counts and shares are approximate.", "A shell's centre is the mean energy of the middle 80% of its filled states, over all its element's atoms, and its marks are the means around their 10% and 90% points. Its count includes its share of the bonds, so a formally empty shell has one too.", "What a shell has below the lowest energy that is counted, as in the 2s bands of N, O and F, is left out, so its count can be short.", "Energies are from the Fermi level, and states are counted down to −12 eV, or −17 for Ge 4s. A shell may have gaps between its marks, so its centre is a mean and needn't be a level. Weight in a distant band can pull a mark far out, and the centre too.", "Densities of states are of both spins, and are converged to about 5%, except beside narrow peaks and in dips. Those at the Fermi level are averaged over about 0.1 eV, so beside a steep edge they take in its tail.", "The rest of the states lies in shells that aren't named, such as most elements' outer s, or in no orbital, as between the atoms. Most metals' empty p shells aren't projected on, so their neighbours' counts and shares take in part of that weight.", "The empty d shell of Ca is projected on for the shares, and not for the counts.", "The d shell of Ca is wide enough to take in part of the neighbours' states, so its weight at the Fermi level can be too high.", "The remaining notes are on the crystal's structure and ground state.", "r²SCAN can give a metal moments that are too large, or that the real one lacks, and can choose the wrong order."], "structure": {"cell": {"a": 3.701, "b": 10.757, "c": 6.786}, "sites": [["Ca", "4c", 0, 0.4541, 0.25], ["Co", "8f", 0, 0.1582, 0.0548], ["Ge", "4c", 0, 0.7304, 0.25], ["N", "4a", 0, 0, 0]], "relaxed_in": "r²SCAN", "starting_structure": "a calculated one from the Alexandria database"}, "values": {"filled_shells": {"Co 3d": {"electrons_per_atom": 7.8, "centre_eV": -2.34, "lower_mark_eV": -5.0, "upper_mark_eV": -0.8}, "Ge 4s": {"electrons_per_atom": 1.5, "centre_eV": -9.49, "lower_mark_eV": -10.5, "upper_mark_eV": -5.7}, "Ge 4p": {"electrons_per_atom": 3.3, "centre_eV": -3.54, "lower_mark_eV": -5.4, "upper_mark_eV": -1.2}, "N 2p": {"electrons_per_atom": 4.3, "centre_eV": -4.8, "lower_mark_eV": -6.2, "upper_mark_eV": -1.8}}, "states_at_the_fermi_level_per_eV_per_atom": 0.32, "mean_states_per_eV_per_atom_in_ranges_from_the_fermi_level": {"−1.5 to 0 eV": 0.81, "−0.3 to 0 eV": 0.39, "0 to 0.3 eV": 0.28, "0 to 1.5 eV": 0.57}, "shares_at_the_fermi_level_percent": {"Co 3d": 67, "N 2p": 11, "Ca 3d": 8, "Ge 4p": 7, "Ge 4s": 2, "the rest": 6}, "states_at_the_fermi_level_per_eV_per_atom_of_its_element": {"Ca 3d": 0.13, "Co 3d": 0.54, "Ge 4s": 0.025, "Ge 4p": 0.11, "N 2p": 0.18}}, "ground_state": {"method": "r²SCAN", "program": "our DFT code", "energy_above_hull_meV_per_atom": 0, "magnetic_order": "antiferromagnetic"}, "notes_on_the_results": {"notes": ["Within 1.5 eV of the Fermi level the density of states, per eV and atom and averaged over about 0.1 eV, is highest (1.35) at −1.00 eV. It stays above half of that from −2.38 to −0.63 eV, which reaches beyond those 1.5 eV. Within 1.5 eV of the Fermi level it is lowest (0.28) at +0.15 eV."]}, "run_times": {"this_property": ["Our DFT code, r²SCAN single point with density of states, 2 runs (20 atoms, 240 k-points, 1,080-point k-mesh for the density of states, spin-polarised): 3.1 to 3.5 min each on 16 vCPUs (AMD EPYC).", "Of these, the runs added for the analysis of the shells (methods run: r²SCAN) used 57 vCPU-minutes.", "Of these, the runs added for the analysis of the Fermi level (methods run: r²SCAN) used 50 vCPU-minutes.", "A calculation may also rest on runs that weren't added for it."]}}